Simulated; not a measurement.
{"formula": "CaNpF6", "space_group": "Fm-3m", "property": "electric field gradients and quadrupole couplings", "method": {"name": "r²SCAN+U (U = 1 eV on Np)", "program": "dft", "known_error": "In our tests on 74 crystals, none a known magnet or with a U, 83 quadrupole couplings lay typically 10% from the measured ones, but small ones can be far off, and in four salts with nearly degenerate d orbitals Fe's Mössbauer splittings were mostly 1.6 to 3 times too large."}, "notes": ["The gradients are for atoms at rest. Vzz is the tensor's principal value of largest size.", "Spin–orbit coupling is left out, which can move the gradients at and beside Np. In our tests it moved some heavy elements' by next to nothing, and Bi's in Bi₂Se₃ by over half.", "The gradients are those of the magnetic state, whose order, uneven filling of the orbitals or slight distortion can give a site a gradient or an asymmetry that the structure's symmetry forbids. Where it makes a site's atoms differ, the largest is given.", "The remaining notes are on the crystal's structure and ground state.", "The ground state's moments on neptunium are the spins alone, without the orbital moments that spin–orbit coupling brings. The real moments on neptunium, and their order, may be quite different, or they may vanish.", "With spin–orbit coupling a gap in r²SCAN+U is usually too narrow, so it needn't be nearer the real one than the gap without.", "r²SCAN+U can choose the wrong magnetic order, or give one to a crystal that really has none."], "caution": "The crystal's structure or ground state is in some doubt; see the notes after the results.", "values": {"sites": {"Ca": {"Vzz_1e21_V_per_m2": 0.0}, "Np": {"Vzz_1e21_V_per_m2": 0.0}, "F": {"Vzz_1e21_V_per_m2": 4.61, "asymmetry": 0.0, "Vzz_axis": "along ⟨100⟩ (along its bonds to Ca and Np)"}}}, "structure": {"cell": {"a": 8.85}, "sites": [["Ca", "4a", 0, 0, 0], ["Np", "4b", 0.5, 0.5, 0.5], ["F", "24e", 0.2544, 0, 0]], "relaxed_in": "r²SCAN+U (U = 1 eV on Np)", "starting_structure": "a calculated one from the Open Quantum Materials Database"}, "ground_state": {"method": "r²SCAN+U", "program": "dft", "energy_above_hull_meV_per_atom": 75, "magnetic_order": "ferromagnetic", "kind_of_order_is_decided_in_this_method": false}, "notes_on_the_results": {"notes": ["Among the atoms of F, Vzz lies along 3 different directions.", "By Löwdin's projections, F's p orbital along the axis of Vzz holds 1.80 electrons, and the two across it 1.89 each on average. These counts move charge from anions to cations, so they compare only between sites with like neighbours, and to about 0.03 electron. In our tests an imbalance of under 0.2 electron followed the gradient poorly.", "The remaining notes are on the crystal's structure and ground state.", "The crystal lies 75 meV per atom above another structure of this formula, one from our own calculations in space group Pmn2_1.", "The magnetic order is undecided, since the lowest states are too close to rank with confidence.", "The electrons with a U may settle in several states, and this is the lowest that a search found in this cell."]}, "run_times": {"this_property": ["r²SCAN+U single point with electric field gradients (8 atoms, 6×6×6 k-mesh, spin-polarised): 9 s on 4 vCPUs (AMD EPYC).", "r²SCAN+U single point (8 atoms, 6×6×6 k-mesh, spin-polarised): 15 s on 4 vCPUs (Intel Xeon).", "Together these used 96 vCPU-seconds."]}}